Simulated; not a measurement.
{"formula": "Li4NCl", "space_group": "R-3m", "property": "spin–orbit splittings at the band edges", "method": {"name": "r²SCAN with spin–orbit coupling", "program": "dft", "known_error": "In our tests on 11 semiconductors with no atom heavier than tellurium, r²SCAN's split-off energies were typically 5% under the measured ones (in Carrier and Wei, arXiv:cond-mat/0403409), while its gaps are usually too narrow, and its spin splittings have had only one test against measurement (Sakano et al., arXiv:1205.3005)."}, "notes": ["The bands, and so the gap, were made self-consistent with spin–orbit coupling, with no atom moved.", "The crystal has an inversion, which with time reversal keeps every level twofold, so no band's spins are split.", "Coordinates of k are in the reciprocal axes of the conventional cell.", "The remaining notes are on the crystal's structure and ground state.", "The gap in r²SCAN is typically 20 to 30% too narrow, by our tests."], "structure": {"cell": {"a": 3.625, "c": 19.713}, "sites": [["Li", "6c", 0, 0, 0.0966], ["Li", "6c", 0, 0, 0.3443], ["N", "3a", 0, 0, 0], ["Cl", "3b", 0, 0, 0.5]], "relaxed_in": "r²SCAN", "starting_structure": "a calculated one from the Materials Project"}, "values": {"r²SCAN_gap_without_the_coupling_eV": 2.27, "r²SCAN_gap_with_the_coupling_eV": 2.26, "valence_top_at": "Γ", "conduction_bottom_at": "zone-boundary point k = (0, 0.5, 1)", "valence_spin_splitting_meV": 0, "valence_spin_splitting_coefficient_α_eV_Å": 0, "conduction_spin_splitting_meV": 0, "conduction_spin_splitting_coefficient_α_eV_Å": 0}, "ground_state": {"method": "r²SCAN", "program": "dft", "energy_above_hull_meV_per_atom": 0, "magnetic_order": "none"}, "notes_on_the_results": {"notes": ["Without the coupling, neither edge is a threefold level that lies clear of the other bands, so no split-off energy is given."]}, "run_times": {"this_property": ["r²SCAN+SOC single point with band energies (6 atoms, 196 k-points, with a search for the band edges over many further k-points): 5 s on 16 vCPUs (AMD EPYC)."]}}